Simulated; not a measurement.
{"property": "migration barrier of a dopant or an impurity", "host": "GeO2", "host_structure": "α-quartz", "guest": "N", "defect": "interstitial N", "charge": 3, "unpaired_electrons": 0, "choice_of_charge": "A rough first look in r²SCAN tried the charges +3, +1, −1 and −3, and set aside −3, for which it had no lowest form that held its carriers. This one was taken as the lowest of the rest over part of the gap. It needn't be the stable one at a given Fermi level.", "definition": "The highest point of the lowest path that was found on which the guest can travel without end in at least one direction, counted from the defect's lowest form (a form is a relaxed local minimum), at a fixed charge and spin. As for diffusion in equilibrium, the path needn't pass through that form, though a guest that starts there has to get out of it first. The guest may take a host atom's site while that atom stays beside it (within 3.3 Å for the lowest form, unless the path has a lower one, and about 4.7 Å on the way, or 0.3 Å more in the larger cell). It leaves out the energy to form the defect, and any trapping at others.", "method": "Plane-wave PAW DFT in our DFT code, on the host's r²SCAN lattice, with the supercell fixed and all atoms free. Forms were relaxed from many starts and joined by climbing-image elastic bands, in r²SCAN at 420 eV, in 72 sites with one mean-value k-point. The search then went on from its low forms and hops in 243 sites with the Γ point. In all it took 180 relaxations and 162 bands in r²SCAN. r²SCAN's barrier is from single points on the deciding structures, at 520 eV with one mean-value k-point. HSE06's adds to each of those the change from r²SCAN to HSE06 in the 72-site cell, where both relaxed the forms and the bands. HSE06 had no search of its own. The barrier has no spin polarisation. Single points at 420 eV, with the searches' k-points, then tested the lowest form and the highest saddle against r²SCAN's triplet and, if that lay under 2.5 eV above, against a start with opposite spins. Warnings about magnetism can come from those. A charged cell has a uniform background, and no correction, which would nearly cancel in a barrier. There is no zero-point, thermal, spin–orbit or added dispersion term.", "known_errors": "Against measured barriers of interstitials, r²SCAN missed 13 in covalent semiconductors, mostly silicon, by 0.11 eV on average (at worst 0.75 too low); 5 of H, Li and He in TiO₂, SnO₂ and In₂O₃ by 0.42 eV on average (at worst 1.15 too low); and 10 loosely measured ones, most in nitrides, by 0.43 eV on average (at worst 1.15 too low). HSE06 did about as well. None was of a halogen or in HfO₂, ZrO₂ or Al₂O₃, and a measured barrier can include trapping or be along a harder direction. The search can miss a lower form or path. A second one, with other random starts and twice the effort, moved 3 of 97 barriers by over 0.1 eV. VASP, on the same structures, came within 0.02 eV of 18 r²SCAN barriers of closed-shell defects in hosts with a gap, on average, and 0.11 at worst.", "migration_barrier_eV": {"r2SCAN": 1.14, "HSE06": 0.97}, "r2SCAN_barrier_is_for_travel": "along [0 0 1]", "directions": {"about": "These are r²SCAN's as relaxed, and those by extent count from form A. Directions and planes are in the conventional cell, and stand for their equivalents, which together may span more dimensions than one path does. All but the lowest had a lighter search, and so are upper bounds.", "r2SCAN_barriers_by_extent_of_travel_eV": {"along [0 0 1]": 1.14, "in all three dimensions": 1.32}}, "path": {"about": "Structures and energies here are r²SCAN's as relaxed, before the final single points, and energies count from form A. A letter stands for all of a form's copies by symmetry, and a hop may be taken either way. Up to five of the lowest forms are listed, with those on the path. Other atoms than those named may lie well off their sites.", "forms": {"A": {"r2SCAN_energy_eV": 0.0, "is": "N between the sites. Nearest to the guest are 1 O at 1.09 Å."}, "B": {"r2SCAN_energy_eV": 0.08, "is": "N between the sites. Nearest to the guest are 1 O at 1.09 Å."}, "C": {"r2SCAN_energy_eV": 0.09, "is": "N between the sites. Nearest to the guest are 1 O at 1.09 Å."}, "D": {"r2SCAN_energy_eV": 0.11, "is": "N between the sites. Nearest to the guest are 1 O at 1.09 Å."}, "E": {"r2SCAN_energy_eV": 0.15, "is": "N between the sites. Nearest to the guest are 1 O at 1.09 Å."}, "F": {"r2SCAN_energy_eV": 0.22, "is": "N 0.7 Å from a site of O, with a displaced Ge atom 2.8 Å from it. Nearest to the guest are 1 O at 1.08 Å."}, "G": {"r2SCAN_energy_eV": 0.25, "is": "N 0.9 Å from a site of O. Nearest to the guest are 1 O at 1.09 Å."}, "H": {"r2SCAN_energy_eV": 0.68, "is": "N between the sites. Nearest to the guest are 2 O at 1.24 to 1.27 Å."}, "I": {"r2SCAN_energy_eV": 0.84, "is": "N between the sites. Nearest to the guest are 2 O at 1.19 to 1.34 Å."}, "J": {"r2SCAN_energy_eV": 0.88, "is": "N 1.0 Å from a site of O. Nearest to the guest are 2 O at 1.20 to 1.34 Å."}, "K": {"r2SCAN_energy_eV": 0.89, "is": "N between the sites. Nearest to the guest are 2 O at 1.26 to 1.27 Å."}, "L": {"r2SCAN_energy_eV": 1.1, "is": "N between the sites. Nearest to the guest are 2 O at 1.25 to 1.27 Å."}}, "hops": [{"hop": 1, "between": ["A", "B"], "largest_moves": "N by 1.8 Å", "r2SCAN_energies_along_it_eV": [0.0, 0.14, 0.12, 0.2, 0.18, 0.08]}, {"hop": 2, "between": ["B", "J"], "largest_moves": "Ge by 1.1 Å, N by 1.0 Å and O by 0.9 Å", "r2SCAN_energies_along_it_eV": [0.08, 0.12, 0.22, 0.57, 0.99, 0.9, 0.88]}, {"hop": 3, "between": ["J", "K"], "largest_moves": "Ge by 0.7 Å", "r2SCAN_energies_along_it_eV": [0.88, 0.91, 0.92, 0.9, 0.89]}, {"hop": 4, "between": ["K", "K"], "largest_moves": "N by 1.2 Å, O by 1.0 Å and O by 1.0 Å", "r2SCAN_energies_along_it_eV": [0.89, 0.92, 0.92, 0.92, 0.89]}, {"hop": 5, "between": ["C", "A"], "largest_moves": "N by 1.1 Å", "r2SCAN_energies_along_it_eV": [0.09, 0.12, 0.18, 0.07, 0.0]}, {"hop": 6, "between": ["E", "C"], "largest_moves": "N by 1.0 Å", "r2SCAN_energies_along_it_eV": [0.15, 0.17, 0.23, 0.12, 0.09]}, {"hop": 7, "between": ["E", "D"], "largest_moves": "N by 1.2 Å", "r2SCAN_energies_along_it_eV": [0.15, 0.18, 0.25, 0.18, 0.12, 0.11]}, {"hop": 8, "between": ["G", "D"], "largest_moves": "N by 1.7 Å", "r2SCAN_energies_along_it_eV": [0.25, 0.31, 0.23, 0.24, 0.23, 0.11]}, {"hop": 9, "between": ["F", "G"], "largest_moves": "N by 0.8 Å", "r2SCAN_energies_along_it_eV": [0.22, 0.23, 0.27, 0.31, 0.27, 0.25]}, {"hop": 10, "between": ["I", "F"], "largest_moves": "N by 1.6 Å, Ge by 1.3 Å and O by 1.2 Å", "r2SCAN_energies_along_it_eV": [0.84, 1.03, 0.75, 0.46, 0.32, 0.28, 0.23, 0.23, 0.22]}, {"hop": 11, "between": ["H", "I"], "largest_moves": "Ge by 0.8 Å", "r2SCAN_energies_along_it_eV": [0.68, 0.73, 0.91, 0.86, 0.84]}, {"hop": 12, "between": ["L", "H"], "largest_moves": "N by 0.8 Å and O by 0.8 Å", "r2SCAN_energies_along_it_eV": [1.1, 1.11, 0.95, 0.74, 0.68]}, {"hop": 13, "between": ["L", "L"], "largest_moves": "N by 0.6 Å", "r2SCAN_energies_along_it_eV": [1.1, 1.11, 1.14, 1.11, 1.1], "is_the_highest": true}], "a_sequence_of_hops_that_repeats": [1, 2, 3, 4, 3, 2, 1, 5, 6, 7, 8, 9, 10, 11, 12, 13, 12, 11, 10, 9, 8, 7, 6, 5], "at_the_highest_saddle": "Nearest to the guest are 2 O at 1.26 Å."}, "r2SCAN_as_relaxed_by_sites_in_the_supercell_eV": {"72": 1.22, "243": 1.14, "72, for the larger cell's form and saddle": 1.22}, "structures": {"about": "The cells are the host's r²SCAN ones. The atoms are those within 4.5 Å of the guest, in Å from it, as r²SCAN relaxed them. The saddle needn't lie beside the lowest form.", "space_group": "P3_121 (152)", "conventional_cell_ang": [[4.986, 0.0, 0.0], [-2.493, 4.318, 0.0], [0.0, 0.0, 5.677]], "supercell_ang": [[-7.48, 12.955, 0.0], [-7.48, -12.955, 0.0], [0.0, 8.637, 17.032]], "lowest_form": ["N 0.00 0.00 0.00", "O 0.52 0.28 0.91", "O -1.70 -1.34 0.62", "O -1.39 1.71 -0.61", "O 1.88 -0.07 -1.59", "O -1.62 0.79 2.35", "O -0.86 -1.70 -2.45", "O 0.82 2.97 0.43", "O 1.41 -2.68 -0.92", "Ge 2.69 -1.53 -1.09", "Ge -2.21 -0.87 2.31", "Ge -2.41 1.31 -2.01", "Ge -0.81 3.30 -0.07", "Ge -3.23 -1.22 -0.25", "Ge 2.73 1.41 -2.08", "O -1.39 0.86 -3.34", "O -3.44 0.01 -1.43", "Ge 0.15 -3.09 -2.11", "O 3.57 -1.52 0.37", "O 1.57 2.58 -2.56", "Ge -0.79 -0.68 -3.89", "O -1.34 -1.94 3.32", "O 3.64 1.74 -0.64", "O 0.90 -3.40 2.26", "O 3.51 0.76 2.16", "O -3.95 -0.75 1.41", "O 1.58 2.50 3.11", "O 1.56 -0.11 4.10", "Ge 1.73 3.63 1.79", "O -1.66 3.87 1.34"], "highest_saddle": ["N 0.00 0.00 0.00", "O -0.33 -1.03 -0.65", "O 1.06 -0.23 0.65", "Ge -2.24 -1.12 -0.72", "Ge 2.09 1.38 0.72", "O -2.62 0.51 -0.34", "O 0.86 2.52 0.34", "O -2.27 -2.25 0.60", "O 3.08 0.84 -0.60", "O -0.07 2.83 -2.34", "O -2.41 1.48 2.34", "O -0.06 -3.74 -0.41", "O 3.27 -1.81 0.41", "Ge -1.06 -3.47 0.99", "Ge 3.54 -0.82 -0.99", "O 0.05 -3.03 2.28", "O 2.60 -1.55 -2.28", "O -2.55 -1.65 -2.33", "O 2.70 1.38 2.33", "Ge -3.53 1.10 1.05", "Ge 0.81 3.60 -1.05", "O -2.32 1.48 -3.33", "O -0.12 2.75 3.33", "O 0.88 -0.22 -4.30", "O -0.24 -0.87 4.30", "Ge 1.70 -1.64 -3.74", "Ge 0.57 -2.29 3.74"]}, "warnings_in_any_run_including_those_set_aside": {"cutoff_below_recommended": "The cutoff of 420 eV is below the recommended 500 eV.", "changed_spin": "The magnetic moment of an atom or the cell changed by 0.1 Bohr magnetons between two SCF runs.", "neb_end_point": "The first end point is at least 0.114 eV higher than another geometry on the same side of the energy maximum, so the barrier from this end point is underestimated.", "lost_moment": "An atom or the cell lost its initial magnetic moment."}, "run_times": ["a first look at one charge, with several r²SCAN relaxations side by side, in our DFT code (73 atoms): 230 s on 16 vCPUs (AMD EPYC).", "a stretch of the search, which is many r²SCAN relaxations and elastic bands, in our DFT code, 6 runs (73 to 244 atoms): 2,645 to 6,730 s each on 16 vCPUs (AMD EPYC).", "r²SCAN single point, in our DFT code, 2 runs (73 atoms): 15 to 24 s each on 16 vCPUs (AMD EPYC).", "r²SCAN single point, at the higher cutoff and on the finer mesh, in our DFT code, 8 runs (244 atoms): 69 to 90 s each on 16 vCPUs (AMD EPYC).", "relaxations in r²SCAN and then in HSE06, in our DFT code, 3 runs (73 atoms): 75 to 94 s each on 16 vCPUs (AMD EPYC).", "elastic bands in r²SCAN and then in HSE06, with their ends' relaxations, in our DFT code, 5 runs (73 atoms): 259 to 991 s each on 16 vCPUs (AMD EPYC).", "HSE06 single point, in our DFT code (73 atoms): 50 s on 16 vCPUs (AMD EPYC).", "r²SCAN single points that test a closed shell against spin-polarised states, in our DFT code (244 atoms): 255 s on 16 vCPUs (AMD EPYC).", "r²SCAN and HSE06 single points that test a closed shell against spin-polarised states, in our DFT code, 2 runs (73 atoms): 150 to 153 s each on 16 vCPUs (AMD EPYC)."]}